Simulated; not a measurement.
{"formula": "In2Se3", "space_group": "Cc", "property": "point defect", "of": {"defect": "In on Se's site", "site": ["Se", "4a", 0.1249, 0.4243, 0.3517]}, "method": {"name": "r²SCAN+rVV10 supercell at one k-point, searched from several starting structures in PBEsol, corrected for its size, and set against HSE06's band edges", "program": "VASP 6.6.1, with our DFT code for the band edges and the permittivity, and pydefect 0.10.1 for the correction"}, "notes": ["Charges from +3 to −3 were calculated, in a supercell of 50 atoms whose images lie 11.6 Å apart. There, at one mean-value k-point, away from Γ, VASP relaxed 23 defect structures with PBEsol, and then, with r²SCAN+rVV10, the best at each charge that the defect held. A relaxation stops, often at its first step in the second functional, once it is predicted to gain under 4 meV more in the first or 8 meV in the second, and that gain is counted. One that runs out of steps may have up to 50 meV left. The size correction (after Kumagai and Oba) uses a static permittivity of 9.7 to 13.5 by axis. Of three sites it is on the one that is lowest at a charge of −3, by 0.14 and 0.52 eV in PBEsol. Its other charges were started only there, and on another site its levels may differ."], "caution": "Some of these results are doubtful; see the notes after them.", "values": {"host_band_gap_eV": 1.48, "stable_charges": [3, 2, 1, -1], "further_charges_may_be_stable": true, "transition_levels": [{"charges": "+3/+2", "above_valence_band_eV": 0.05, "below_conduction_band_eV": 1.43}, {"charges": "+2/+1", "above_valence_band_eV": 0.19, "below_conduction_band_eV": 1.29}, {"charges": "+1/-1", "above_valence_band_eV": 1.37, "below_conduction_band_eV": 0.11}], "formation_energy_with_fermi_level_at_valence_band_top_eV": {"+3": 0.04, "+2": 0.09, "+1": 0.28, "-1": 3.01, "-2": 5.42}, "formation_energy_with_fermi_level_in_mid_gap_eV": 1.02, "growth_for_these_energies": {"favours_the_defect": "most", "chemical_potentials_from_elements_at_0_K_eV": {"In": -0.6, "Se": -0.71}, "in_equilibrium_with": ["solid InSe from the Materials Project"]}, "opposite_growth": {"chemical_potentials_from_elements_at_0_K_eV": {"In": -1.66, "Se": 0.0}, "in_equilibrium_with": ["elemental Se"], "adds_to_formation_energy_eV": 1.77}, "unpaired_electrons": {"+3": 0, "+2": 1, "+1": 0, "-1": 0}, "capture_of_a_carrier": {"charge_before": 2, "captures": "electron", "zero_phonon_line_eV": 1.29, "relaxation_energy_eV": 0.43, "mean_phonon_energy_meV": 17, "huang_rhys_factor": null, "classical_barrier_to_nonradiative_capture_eV": 0.42, "emission_peak_if_radiative_eV": 0.86, "emission_width_at_300_K_eV": 0.36}}, "structure": {"cell": {"a": 7.093, "b": 12.275, "c": 7.077, "beta": 109.23}, "sites": [["In", "4a", 0, 0.0847, 0], ["In", "4a", 0.0281, 0.2558, 0.5036], ["Se", "4a", 0.1249, 0.4243, 0.3517], ["Se", "4a", 0.138, 0.2669, 0.8956], ["Se", "4a", 0.1781, 0.0801, 0.3912]], "relaxed_in": "r²SCAN+rVV10", "starting_structure": "a calculated one from the Alexandria database"}, "ground_state": {"method": "r²SCAN+rVV10", "program": "our DFT code", "energy_above_hull_meV_per_atom": 9, "magnetic_order": "none"}, "repeats": [{"of": "the study of a defect", "report": ["Where the record gives no value, any figure that this repeat has for it isn't a value either.", "With r²SCAN+rVV10, our DFT code recomputed the charge states that are stable or nearly so, on VASP's structures, with its own PAW files and elemental energies. The conditions of growth, the permittivity and HSE06's shift of the band edges weren't recomputed. Our DFT code's orbitals weren't examined, so VASP's runs decide which states count, and which of them move with a band edge. VASP's values are in brackets. Counting from the valence-band top, it has (+3/+2) at 0.04 eV (0.05 eV); (+2/+1) at 0.18 eV (0.19 eV); (+1/−1) unsettled at 1.38 eV (unsettled at 1.37 eV). The defect's formation energy in mid-gap is 1.01 eV (1.02 eV), and its emission peaks at 0.87 eV (0.86 eV). The band is 0.36 eV wide (0.36 eV) at 300 K, but that keeps the phonons' energy from VASP's forces. The light is that of the transition that was picked from VASP's levels, and its relaxation is 0.43 eV (0.43 eV).", "The repeat doesn't remove any doubt that the notes give."], "run_times": {"this_calculation": ["Our DFT code, r²SCAN+rVV10 single point, 6 runs (50 atoms, 1 k-point): from 42 s to 91 s (spin-polarised, charged cell) on 4 vCPUs (Intel Xeon), summing to 5.7 min.", "pydefect, finite-size charge corrections, 5 runs: 2 s each on 4 vCPUs (Intel Xeon), summing to 10 s.", "Our DFT code, r²SCAN+rVV10 single point with band energies, 2 runs (10 atoms, 4×4×4 k-mesh): 29 s (bands at 4 k-points) and 40 s (bands at 26 k-points) on 4 vCPUs (Intel Xeon).", "Together these used 28 vCPU-minutes."]}}], "notes_on_the_results": {"notes": ["Aligned by the mean electrostatic potential, HSE06's valence-band top lies 0.29 eV below r²SCAN+rVV10's, and its conduction-band bottom 0.19 eV above r²SCAN+rVV10's, whose gap is 1.00 eV with the supercell's settings. Unless it is said below, a deep level stays put while those edges move, so its depth changes by that edge's shift.", "The level (+1/−1) is where those two charges cross, but the charge 0 may be stable between them, since the search for a trapped electron found only one that has at most a quarter of its orbital on any one atom, and whose depth this method can't give. The charge of −1 may not be stable at all, since the state at a charge of 0 may lie lower.", "At a charge of −1, it has 2 In at 2.98 to 3.04 Å and 4 Se at 3.08 to 3.56 Å, where Se had 2 In at 2.52 Å, and lies 1.2 Å off the site. At a charge of +1, it has 3 Se at 2.84 to 3.08 Å and 1 In at 3.43 Å, where Se had 2 In at 2.52 Å (of which 1 In is now 3.47 Å away), and lies 1.5 Å off the site. At a charge of +2, with one unpaired electron and 57% of the atoms' spin on two In and two Se, it has 3 Se at 2.74 to 2.99 Å and 2 In at 3.03 Å, where Se had 2 In at 2.52 Å, and lies 1.1 Å off the site. At a charge of +3, it has 3 Se at 2.71 to 2.85 Å and 2 In at 3.27 Å, where Se had 2 In at 2.52 Å, and lies 1.3 Å off the site.", "At a charge of +2 the defect can capture an electron from the conduction-band bottom, which frees 1.29 eV. The atoms then move, by 18.3 amu^½ Å in mass-weighted distance, and give 0.43 eV to phonons, so the emission peaks at 0.86 eV. Of that relaxation, 0.08 eV is the correction for the cell's size, mostly for the ions' polarisation beyond it. The motion and its forces are only those within the cell. By the forces that set off that motion, the phonons' mean energy is 17 meV, and so the Huang–Rhys factor is 26. That makes the band 0.20 eV wide at half its height in the cold, and 0.36 eV at 300 K. The two states' parabolas cross 0.42 eV up, which is the classical barrier to capture without light. Any error in HSE06's gap passes into these energies. Stiff modes rule the phonons' mean energy, and far softer ones the atoms' motion, so that Huang–Rhys factor can't be trusted. In our tests in GaN, this method's emission peaks were 0.15 to 0.9 eV too low.", "That near the valence-band top, and at so high a charge, (+3/+2) and (+2/+1) may not lie in the gap at all, given the error of the correction for the cell's size.", "These further numbers aren't settled. A state at a charge of 0 isn't counted, since a carrier might trap itself more deeply. If it is counted, then by r²SCAN+rVV10's own states, at +3, +2, +1, 0, −1, −2 and −3, the metastable (+1/0) lies 0.08 eV below the conduction-band bottom. At a charge of 0 the search for a trapped electron found one that is bound by 0.14 eV, but only 22% of it lies on its leading atom. The distortion that traps the electron costs 0.51 eV, so that its light would peak at 0.83 eV.", "With the Fermi level at the valence-band top, the formation energy is 7.16 eV at a charge of −3. By these runs that charge is never stable, and in a larger cell the defect may not keep it.", "The level (+3/+2) lies inside r²SCAN's own valence band, and would leave the gap if it moved with that edge to HSE06's. The level (+2/+1) lies inside r²SCAN's own valence band, and would leave the gap if it moved with that edge to HSE06's. The level (+1/−1) lies so near the conduction-band bottom that the charge −1 may not be stable. The charge +2 is stable by only 0.07 eV, which is within this method's error, so it may not be stable at all. No charge more positive than +3 was calculated, though it may reach one, so a level may be missing, and the formation energy too high. Only the nearest neighbours are listed, so longer bonds may be left out.", "The remaining notes are on the crystal's structure and ground state.", "The crystal lies 9 meV per atom above another structure of this formula, one built by analogy with a form of In₂S₃, in space group I4_1/amd.", "At its size, the gap in r²SCAN+rVV10 is typically 20 to 40% too narrow, by our tests, and can be under half the real one."], "on_the_method": {"known_error": "This sort of defect wasn't checked systematically, but donors' levels deeper than 0.1 eV were 0.4 eV from measured ones on average, and anion vacancies' 0.6 eV; formation energies were 0.5 eV off for Schottky and Frenkel pairs, nearly all in halides, and a like calculation of neutral oxygen vacancies was 0.8 eV off."}}, "run_times": {"this_property": ["Our DFT code, r²SCAN single point, 2 runs (10 atoms): 14 s (36 k-points) and 36 s (135 k-points) on 4 vCPUs (AMD EPYC).", "Our DFT code, r²SCAN single point with band energies, 2 runs (10 atoms, 36 k-points): 15 s (bands at 5 k-points) and 38 s (bands at 64 k-points) on 4 vCPUs (AMD EPYC).", "Our DFT code, HSE06 single point (10 atoms, 4×4×4 k-mesh): 2.8 min on 16 vCPUs (AMD EPYC).", "Our DFT code, r²SCAN single point with band energies (10 atoms, 4×4×4 k-mesh, bands at 4 k-points): 24 s on 4 vCPUs (AMD EPYC).", "Our DFT code, r²SCAN DFPT Γ-point phonons, permittivity and Born charges with their ground state (10 atoms, 100 k-points, further k-points of its own for the field's response): 2.2 min on 16 vCPUs (AMD EPYC).", "pydefect, finite-size charge corrections, 31 runs: 1 to 3 s each on 4 vCPUs, summing to 67 s.", "Its runs, timed or not, include those on the perfect crystal, and any on an element, but not those behind its hull of competing phases."]}}